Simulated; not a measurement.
{"formula": "Ba3Sr9Al4O16F4", "space_group": "P422", "property": "elastic stiffness", "method": {"name": "r²SCAN, from the stresses under strains of about 1% with the atoms relaxed, at 0 K", "program": "dft", "known_error": "In our tests of r²SCAN on semiconductors and insulators without moments, the bulk modulus was typically 6% from the measured one (167 crystals), and the shear modulus 4%, mostly too high (57)."}, "notes": ["The constants are the independent ones, in Voigt's notation, with x along a and y in the plane of a and b.", "The first three moduli are a polycrystal's, as Hill's means of Reuss's and Voigt's bounds, and they give the sound speeds and the Debye temperature. The hydrostatic bulk modulus is a single crystal's, in the limit of zero pressure. The minimum conductivity is Cahill's estimate of what vibrations alone would carry in the same solid fully disordered, at high temperature, and isn't the crystal's.", "An elastically stable crystal can still have unstable vibrations.", "The remaining notes are on the crystal's structure and ground state.", "The gap in r²SCAN is typically 20 to 30% too narrow, by our tests."], "values": {"bulk_modulus_GPa": 99.7, "shear_modulus_GPa": 61.4, "young_modulus_GPa": 153, "poisson_ratio": 0.24, "elastically_stable": true, "elastic_constants_GPa": {"C11": 163, "C12": 60.1, "C13": 62.6, "C33": 205, "C44": 68.2, "C66": 57.2}, "density_g_per_cm3": 5.16, "hydrostatic_bulk_modulus_GPa": 99.1, "bulk_modulus_bounds_GPa": [99.1, 100], "shear_modulus_bounds_GPa": [61.0, 61.8], "universal_anisotropy_index": 0.08, "bulk_over_shear_modulus": 1.62, "young_moduli_along_x_y_z_GPa": [133, 133, 170], "linear_compressibilities_along_x_y_z_per_TPa": [3.75, 3.75, 2.59], "longitudinal_sound_speed_km_per_s": 5.93, "transverse_sound_speed_km_per_s": 3.45, "mean_sound_speed_km_per_s": 3.83, "debye_temperature_K": 465, "minimum_lattice_thermal_conductivity_W_per_m_K": 1.2}, "structure": {"cell": {"a": 6.868, "c": 11.187}, "sites": [["Ba", "1a", 0, 0, 0], ["Ba", "1b", 0, 0, 0.5], ["Ba", "1c", 0.5, 0.5, 0], ["Sr", "1d", 0.5, 0.5, 0.5], ["Sr", "8p", 0.1694, 0.3322, 0.2512], ["Al", "2e", 0.5, 0, 0], ["Al", "2f", 0.5, 0, 0.5], ["O", "8p", 0.1396, 0.3616, 0.8963], ["O", "8p", 0.1429, 0.3633, 0.6024], ["F", "2g", 0, 0, 0.2515], ["F", "2h", 0.5, 0.5, 0.2567]], "relaxed_in": "r²SCAN", "starting_structure": "a calculated one from the Materials Project"}, "ground_state": {"method": "r²SCAN", "program": "dft", "energy_above_hull_meV_per_atom": 0, "magnetic_order": "none"}, "run_times": {"this_property": ["r²SCAN relaxation in a fixed cell for the elastic constants, 5 runs (36 atoms, 36 k-points): from 21 s (3 steps) to 53 s (5 steps) on 16 vCPUs (AMD EPYC), summing to 3.2 min."]}}